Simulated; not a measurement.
{"conductor": "RuSi (CsCl type)", "space_group": "Pm-3m (221)", "shape": "a free-standing wire along [110]", "atoms_in_the_bare_cut's_repeat": "Ru8Si8", "nominal_diameter_nm_at_r²SCAN's_lattice": 0.78, "series": ["The wires of RuSi (CsCl type) along [110]", "Conductors' bare wires of about 0.8 nm in diameter"], "about": "The ballistic conductance counts the channels that are open along the current, with the atoms at rest. It's the most that this perfect periodic structure could pass, with ideal contacts, and isn't a resistivity: a real line conducts far less once it's longer than a mean free path, and roughness can scatter its surface's states most.", "method": "Plane-wave PAW DFT in VASP, in r²SCAN, PBEsol and RPBE, at 450 eV, with the datasets Si and Ru_pv, about 11 Å of vacuum and no dipole correction. The structure is r²SCAN's, and in PBEsol and RPBE it's scaled evenly to that method's own bulk volume, without being relaxed again. The self-consistent run, which gives the work function, has a Gaussian smearing of 0.06 eV, and k-points that span 60 Å or more. In its fixed potential we took the bands and their slopes at 48 k-points in r²SCAN, on a mesh that is 3 times as fine near the Fermi level. Our own script then continued each level linearly across its cell of that mesh, found the chemical potential at 300 K, and averaged the number of open channels over the electrons' energies. The bulk's values are calculated likewise, along the same direction. The nominal diameter and cross-section are those of a cylinder that holds the conductor's atoms at the bulk's mean volume for an atom. The excess energy is at 0 K, over as much of the bulk crystal as its atoms make. 1 fΩ m² is 10⁻¹⁵ Ω m², and one quantum is 77.5 µS.", "structure_found_by": "Of the round cuts of about this diameter through the crystal, we took the one that breaks the fewest bonds for its girth and keeps near the formula, by a count of bonds and not by DFT. It keeps r²SCAN's bulk lattice along its axis, in the shortest repeat. PBEsol relaxed all its atoms, both as cut and from a shaken start with no symmetry. The shaken one ended no lower, to within 6 meV, so r²SCAN then relaxed the other. Longer repeats and other packings weren't searched, so it needn't be the lowest form, and a real wire might reconstruct or break up. r²SCAN's relaxation has 0.1 eV of smearing, and k-points that span 80 Å or more. With those it also tried a start with parallel moments and one with mixed signs. The cell is 0.105 eV lower with moments, so it was relaxed again with them, and the other methods start from those. Each method's final run also started from larger moments, whose state is taken, with no further relaxation, if it's over 3 meV lower. r²SCAN was also searched again with its final run's settings, from parallel and mixed moments, and the lowest settled state is taken if it's over 3 meV lower, in that method alone and with no further relaxation. Another magnetic order may be lower still.", "tests": "Our sums gave free electrons' exact conductance within 1% in one, two and three dimensions, but they can miscount at a node or a small gap, usually upwards, unless the mesh there is very fine. Several metals' bulk conductances are within about 1% of those that a second code, our DFT code, gave by another method, and CoSi's and CuAl2's within 3%. A finer mesh moved most tested bulks' by at most about 1%. In six wires, of Cu, Ru, Mo, NiAl, CoSi and NbAs, a cutoff of 600 eV, 5 Å more vacuum or denser k-points in the self-consistent run moved r²SCAN's conductance by at most 1.3%, its excess energy by 0.2% and its work function by 0.09 eV (2%). Two other settings matter more. ", "lab_check": "The conductance hasn't been checked against measurements. The work functions missed our check, on 24 clean faces of ten elements, in films of 1.5 nm or more, against Derry, Kern and Worth's recommended values (as arXiv:1902.07811 quotes them). On average r²SCAN's were 0.28 eV (5.9%) off, PBEsol's 0.20 eV (4.2%) and RPBE's 0.41 eV (8.7%), mostly too low, where our mark was 5%. Their changes between faces were 38 to 43% off, against a mark of 35%, though about 89% had the right sign.", "doubts": ["Some of these results are doubtful; see the notes after them."], "results": {"r²SCAN": {"ballistic_conductance_along": {"[110]": {"in_quanta_of_2e2_over_h": 4.65, "per_area_of_the_cross_section_per_fOhm_m2": 0.749, "the_bulk's_per_fOhm_m2": 0.431, "over_the_bulk's": 1.74, "quanta_with_the_chemical_potential_shifted_by_eV": {"-0.2": 4.45, "-0.1": 4.53, "+0.1": 4.95, "+0.2": 5.0}, "percent_in_the_up_spin": 48, "conductivity_over_the_bulk's_if_all_states_had_one_lifetime": 0.848}}, "the_bulk's_density_of_states": 0.118, "work_function_eV": 4.53, "excess_energy_eV_per_atom": 0.96, "excess_energy_per_nominal_surface_J_m2": 2.43}, "PBEsol": {"lengths_scaled_by": 0.9982, "ballistic_conductance_along": {"[110]": {"in_quanta_of_2e2_over_h": 6.19, "per_area_of_the_cross_section_per_fOhm_m2": 1.0, "the_bulk's_per_fOhm_m2": 0.451, "over_the_bulk's": 2.22, "quanta_with_the_chemical_potential_shifted_by_eV": {"-0.2": 5.26, "-0.1": 6.02, "+0.1": 5.05, "+0.2": 4.27}, "percent_in_the_up_spin": 44, "conductivity_over_the_bulk's_if_all_states_had_one_lifetime": 0.864}}, "density_of_states_at_the_chemical_potential_per_eV_and_atom_of_the_conductor": 0.943, "the_bulk's_density_of_states": 0.129, "work_function_eV": 4.53, "excess_energy_eV_per_atom": 1.063, "excess_energy_per_nominal_surface_J_m2": 2.7, "moments_in_the_atoms'_spheres_muB": {"least": -0.01, "most": 0.17, "sum": 0.92}}, "RPBE": {"lengths_scaled_by": 1.011, "ballistic_conductance_along": {"[110]": {"in_quanta_of_2e2_over_h": 5.89, "per_area_of_the_cross_section_per_fOhm_m2": 0.928, "the_bulk's_per_fOhm_m2": 0.441, "over_the_bulk's": 2.1, "quanta_with_the_chemical_potential_shifted_by_eV": {"-0.2": 5.11, "-0.1": 5.47, "+0.1": 5.06, "+0.2": 4.59}, "percent_in_the_up_spin": 41, "conductivity_over_the_bulk's_if_all_states_had_one_lifetime": 0.838}}, "density_of_states_at_the_chemical_potential_per_eV_and_atom_of_the_conductor": 0.9, "the_bulk's_density_of_states": 0.135, "work_function_eV": 4.37, "excess_energy_eV_per_atom": 0.836, "excess_energy_per_nominal_surface_J_m2": 2.07, "moments_in_the_atoms'_spheres_muB": {"least": -0.01, "most": 0.21, "sum": 1.14}}, "PBEsol+SOC": {"no_result": "It's magnetic in PBEsol, and we added spin–orbit coupling only where there are no moments."}}, "agreement_on_the_conductance_per_area": {"[110]": {"range_across_methods_as_percent_of_their_mean": 28, "it_is": "above the bulk's in every method"}}, "inside_the_wire": {"about": "In r²SCAN. The shares of the conductance along [110] weigh each state by its projections on the atoms' spheres, which favour d orbitals.", "a_bond_joins_atoms_of_the_ideal_cut_within_A": 3.03, "percent_of_the_bulk's_bonds_lost": 34, "mean_change_in_a_bond's_length_percent": -2.2, "widest_distance_across_between_nuclei_A": 6.6, "percent_of_atoms_that_lost_a_bond": 88, "percent_of_the_conductance_on_those": 98}, "structure_in_r²SCAN": {"repeat_A": [[4.1235, 0.0, 0.0]], "currents'_directions": {"[110]": [1.0, 0.0, 0.0]}, "atoms_A": [["Si", 2.062, 3.442, 7.708], ["Si", 0.0, 5.458, 7.708], ["Ru", 0.0, 3.464, 9.191], ["Ru", 0.0, 3.464, 6.224], ["Ru", 2.062, 5.436, 9.192], ["Ru", 2.062, 5.436, 6.224], ["Si", 0.0, 1.378, 7.708], ["Si", 2.062, 3.315, 5.009], ["Si", 2.062, 3.315, 10.406], ["Ru", 2.062, 1.467, 9.077], ["Ru", 2.062, 1.467, 6.338], ["Si", 0.0, 5.585, 5.009], ["Si", 0.0, 5.585, 10.407], ["Si", 2.062, 7.522, 7.708], ["Ru", 0.0, 7.433, 9.077], ["Ru", 0.0, 7.433, 6.338]], "their_moments_muB": [0.0, 0.0]}, "notes_on_the_results": {"doubts": ["It has moments in r²SCAN, unlike the bulk in these runs. r²SCAN tends to overestimate a metal's moments, so they may be too large or spurious."]}, "run_times": ["r²SCAN relaxation of a bulk crystal, in VASP, 2 runs (2 atoms): 12 to 34 s each on 16 vCPUs (AMD EPYC).", "r²SCAN bands of a bulk crystal, in VASP (2 atoms): 191 s on 16 vCPUs (AMD EPYC).", "PBEsol relaxation of a bulk crystal, in VASP, 2 runs (2 atoms): 7 to 14 s each on 16 vCPUs (Intel Xeon).", "PBEsol bands of a bulk crystal, in VASP (2 atoms): 105 s on 16 vCPUs (Intel Xeon).", "RPBE relaxation of a bulk crystal, in VASP, 2 runs (2 atoms): 9 to 11 s each on 16 vCPUs (AMD EPYC).", "RPBE bands of a bulk crystal, in VASP (2 atoms): 84 s on 16 vCPUs (Intel Xeon).", "PBEsol bands with spin–orbit coupling of a bulk crystal, in VASP (2 atoms): 659 s on 16 vCPUs (AMD EPYC).", "PBEsol relaxation of a wire, in VASP, 2 runs (16 atoms): 131 to 181 s each on 32 vCPUs (AMD EPYC).", "r²SCAN relaxation of a wire, in VASP, 2 runs (16 atoms): 275 to 561 s each on 32 vCPUs (AMD EPYC).", "r²SCAN single point of a wire, in VASP, 5 runs (16 atoms): 204 to 595 s each on 32 vCPUs (AMD EPYC, Intel Xeon).", "r²SCAN bands of a wire, in VASP (16 atoms): 1,450 s on 32 vCPUs (AMD EPYC).", "r²SCAN single point of a bulk crystal, in VASP (2 atoms): 142 s on 16 vCPUs (AMD EPYC).", "PBEsol bands of a wire, in VASP (16 atoms): 762 s on 32 vCPUs (AMD EPYC).", "PBEsol single point of a wire, in VASP (16 atoms): 195 s on 32 vCPUs (AMD EPYC).", "PBEsol single point of a bulk crystal, in VASP (2 atoms): 26 s on 16 vCPUs (AMD EPYC).", "RPBE bands of a wire, in VASP (16 atoms): 651 s on 32 vCPUs (AMD EPYC).", "RPBE single point of a wire, in VASP (16 atoms): 221 s on 32 vCPUs (Intel Xeon).", "RPBE single point of a bulk crystal, in VASP (2 atoms): 39 s on 16 vCPUs (AMD EPYC)."]}